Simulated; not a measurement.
{"formula": "CaSiO3", "space_group": "Imma", "property": "infrared spectrum", "method": {"name": "r²SCAN, from the harmonic vibrations at Γ and the Born charges", "program": "dft", "known_error": "In our tests of r²SCAN on 200 measured infrared and Raman lines of 41 crystals, half of the frequencies were within 1.6% and nine in ten within 7%, soft ones worst, but no intensity was compared with a measurement."}, "notes": ["By symmetry, the optical modes are 3Ag + 2B1g + 3B2g + 4B3g, seen in Raman spectra alone; 5B1u + 4B2u + 4B3u, seen in infrared spectra alone; and 2Au, seen in neither.", "The lines are at their harmonic, transverse frequencies. Stability away from Γ wasn't calculated. Only some are described one by one, mostly the strongest. Intensities are areas, averaged over directions and for a mole of the formula as it's written. A relative one has the largest as 100, and is null where symmetry forbids the line. Brackets give the direction of the field that is absorbed. Only the main shares of the kinetic energy are given. A line with no motion named may still stretch bonds.", "The remaining notes are on the crystal's structure and ground state.", "The gap in r²SCAN is typically 20 to 30% too narrow, by our tests."], "caution": "Some of these results are doubtful; see the notes after them.", "structure": {"cell": {"a": 5.051, "b": 7.124, "c": 5.062}, "sites": [["Ca", "4e", 0, 0.25, 0.5005], ["Si", "4a", 0, 0, 0], ["O", "4e", 0, 0.25, 0.0295], ["O", "8g", 0.25, 0.515, 0.25]], "relaxed_in": "r²SCAN", "starting_structure": "a guess, made by putting other elements into a known structure and scaling its cell"}, "values": {"infrared_active_lines": 13, "strongest_line_cm-1": 416, "its_intensity_km_per_mol": 1045, "total_intensity_km_per_mol": 5138, "highest_polar_longitudinal_frequency_cm-1": 895, "lines": [{"frequency_cm-1": 24, "symmetry": "B1g", "relative_intensity": null, "raman_active": true, "kinetic_energy": "O 100%"}, {"frequency_cm-1": 241, "symmetry": "B3u (∥ a)", "relative_intensity": 45, "raman_active": false, "kinetic_energy": "Ca 63%, O 33%"}, {"frequency_cm-1": 245, "symmetry": "B2u (∥ b)", "relative_intensity": 42, "raman_active": false, "kinetic_energy": "Ca 64%, O 31%"}, {"frequency_cm-1": 261, "symmetry": "B1u (∥ c)", "relative_intensity": 42, "raman_active": false, "kinetic_energy": "Ca 64%, O 31%"}, {"frequency_cm-1": 415, "symmetry": "B3u (∥ a)", "relative_intensity": 95, "raman_active": false, "kinetic_energy": "Si 69%, O 29%", "motion": "stretches Si–O"}, {"frequency_cm-1": 416, "symmetry": "B1u (∥ c)", "relative_intensity": 100, "raman_active": false, "kinetic_energy": "Si 65%, O 34%", "motion": "stretches Si–O"}, {"frequency_cm-1": 422, "symmetry": "B2u (∥ b)", "relative_intensity": 96, "raman_active": false, "kinetic_energy": "Si 68%, O 31%", "motion": "stretches Si–O"}, {"frequency_cm-1": 722, "symmetry": "B3u (∥ a)", "relative_intensity": 23, "raman_active": false, "kinetic_energy": "O 97%", "motion": "stretches Si–O"}, {"frequency_cm-1": 734, "symmetry": "B2u (∥ b)", "relative_intensity": 25, "raman_active": false, "kinetic_energy": "O 96%", "motion": "stretches Si–O"}, {"frequency_cm-1": 916, "symmetry": "B3g", "relative_intensity": null, "raman_active": true, "kinetic_energy": "O 100%", "motion": "stretches Si–O"}], "all_absorbing_lines_cm-1": [241, 245, 261, 363, 388, 415, 416, 422, 593, 599, 722, 734, 735], "their_relative_intensities": [45, 42, 42, 0, 2, 95, 100, 96, 0, 0, 23, 25, 22]}, "ground_state": {"method": "r²SCAN", "program": "dft", "energy_above_hull_meV_per_atom": 194, "magnetic_order": "none"}, "notes_on_the_results": {"notes": ["The second strongest line, at 422 cm⁻¹, is 96% as strong as the strongest, so a small error could make them change places.", "The Born charges, as means over directions and each element's atoms, are 2.56 for Ca, 4.12 for Si and −2.23 for O.", "The lowest vibration at Γ, at 24 cm⁻¹, is too near zero to tell whether the crystal would distort.", "The remaining notes are on the crystal's structure and ground state.", "The crystal's relaxation began in space group Pnma with 20 atoms in the primitive cell, and ended within 0.03 Å of the higher symmetry of space group Imma.", "The crystal lies 194 meV per atom above another structure of this formula, a measured one (COD 9005777) in space group P-1."]}, "run_times": {"this_property": ["r²SCAN DFPT Γ-point phonons, permittivity and Born charges with their ground state (10 atoms, 5×5×5 k-mesh): 51 s on 16 vCPUs (AMD EPYC)."]}}